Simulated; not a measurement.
{"film": "amorphous In–Ga–Zn oxide (In:Ga:Zn = 2:2:1)", "defect": "one added Cl", "series": "Added Cl atoms in amorphous In–Ga–Zn oxide (In:Ga:Zn = 2:2:1), from site to site", "method": "Plane-wave PAW DFT in our DFT code, at the one k-point (¼, ¼, ¼) and at the film's own fixed lattice. r²SCAN found the structures, with the middle of a smooth cutoff at 330 eV in the searches and then at 540 eV. HSE06, DD-PBE0 and HISS are single points at those structures, at 510 eV. DD-PBE0 has 1/ε∞ = 0.278 of exact exchange, by the film's calculated ε∞, and HISS is a double range-separated hybrid. An even number of electrons was relaxed without spin, and then tested for a lower magnetic state in r²SCAN, but not in the hybrids. \"HSE06, relaxed\" is no single point, but has each structure converged again in HSE06. At each charge DFT relaxed starting structures about the site. Where a first round of those gave a form of the wanted sort, with an even number of electrons, a learned potential proposed more. The lowest form of that sort was taken, which needn't be the lowest in the cell. Where hops were searched, it then settled, step by step, into any lower minimum that it reaches with its charge kept, either over less than 0.2 eV or, if that minimum is no hop away, by a way no higher than its lowest hop. The film wasn't annealed about it. Only the ion Cl⁻ was searched, between the film's atoms or in the place of an O that it pushes out. The first starts lay within about 3.5 Å of the chosen O, and were followed wherever they relaxed to. A formation energy has the Fermi level at the same method's conduction edge, counts Cl from ½Cl₂ at rest, and has Kumagai and Oba's correction for a charge's images. The edges are from a 2×2×2 mesh through Γ. Electrons that spread over more than a quarter of the atoms are the band's, and give no value. Atoms' charges and spins, lengths and harmonic wavenumbers are r²SCAN's, the last with all but the defect's own atoms held. A free energy adds the ideal gases, those atoms' modes and an O₂'s spin states, less the chosen O's three modes for each O of the film that those atoms include or replace, and no other change in the film's vibrations or edges. To see whether the glass itself had relaxed, each of r²SCAN's forms was undone and relaxed, which can miss a gain. A form one hop away wasn't, and may include one. It's the end of a hop that was recorded, and others may end lower. In, Ga and Zn count as bonded to O, F or N within 2.65, 2.35 and 2.5 Å, and to Cl within 0.35 more. Two anions are bonded within 2.1 Å, or 2.3 with Cl. A metal's count of O leaves out an added O₂. Its bond to O is broken or made if it passes that length by 0.15 Å on both sides. Coordinates are in Å from the middle of the defect's anions, or from the O that has most of a lone hole, as are a form's distances to the chosen site and to other forms. The film's change leaves out any atom that is added or taken out, with its bonds.", "film's_making": "The film is modelled by 8 cubic, periodic and stoichiometric cells of 168 atoms, with no surface and no hydrogen of their own. A learned potential cooled each from a melt, at 10 K/ps from 1,900 to 700 K, at no pressure. r²SCAN relaxed the cells to zero pressure, though a cube keeps a shear stress of about 1 GPa, and aged them: it put a vacancy (neutral, and +2) or a proton at each O, or a hydride beside each metal atom, relaxed, undid that and relaxed again, and kept any form that was over 0.04 eV lower with no O–O or metal–metal bond. A wider search can still find lower ones. A sputtered or ALD film isn't made so, and its structure may differ.", "known_errors": "At 30 sites of ten such defects in three compositions, r²SCAN's search was repeated with up to twice the starts and other random shakes. Of their 55 forms, 51 kept their energy within 0.05 eV. The other four differed by 0.3 to 0.5 eV (20 to 35% of r²SCAN's mean gap), two each way, so a search can miss a lower form. In cells four times as large, relaxed again in r²SCAN at the lower cutoff and with no new search, 55 formation energies moved by 0.13 eV, and 39 levels by 0.12 (root mean squares; both about 9% of that gap). Those of charged added O, of two holes and of two trapped electrons moved by up to 0.5. At the same structures, 16 r²SCAN levels differed in VASP by 0.04 eV, and 47 formation energies by 0.08 (root mean squares; 3 and 6% of that gap).", "lab_check": "No energy or level of this defect in an amorphous film was compared with a measurement, so those and their trends with composition are unchecked. In crystals, the enthalpies of making ZnCl₂, GaCl₃ and InCl₃ from their metals' oxides and Cl₂, with O₂ given off, were compared with measured ones, at 298 K and with r²SCAN's harmonic modes. HSE06's were 0.06 eV off for each Cl (a root mean square; 25% of these small enthalpies), within our bar of 0.2 eV, r²SCAN's 28%, DD-PBE0's 24% and HISS's 9%. HSE06's changes between metals were off by 12% of the measured changes, within our bar of 50%. None has dispersion, which would lower these open crystals, so errors may cancel there. HSE06's gap of amorphous InGaZnO₄ is 21% under measured ones, and DD-PBE0's and HISS's are 8 to 9% over.", "cell": {"atoms": "In28 Ga28 Zn14 O98", "side_Å": 13.07, "film's_density_g/cm³": 5.88}, "site": "cell 4, site 126, an O that was chosen at random, apart from its cell's others", "cell's_gap_eV": {"r²SCAN": 1.61, "HSE06": 2.73, "DD-PBE0": 3.7, "HISS": 3.65, "HSE06, relaxed": 2.79}, "calculated_static_permittivity_in_the_correction": 12.5, "charges": [{"charge": "−1", "starting_structures": "45", "it_is": "a chloride ion", "its_anions": [{"atom": "Cl", "its_metals_(and_how_many_O_each_has)": "In at 2.54 Å (4 O)", "Bader_charge_e": -0.68}], "from_the_chosen_site_Å": 3.24, "film's_change": {"furthest_move": "In by 1.59 Å", "move_over_0.5_Å": "1 In", "bonds_broken": "2 In–O", "bonds_made": "2 In–O"}, "atoms_within_3.5_Å_xyz": "Cl 0.00 0.00 0.00; In -2.26 -0.95 -0.65; O -1.40 -2.35 1.14; In -0.78 2.89 -0.33; Ga 1.54 1.03 -2.39; O 0.73 2.57 -1.76; Ga 0.31 -3.07 0.90; O 0.28 2.87 1.44; O 0.16 0.13 -3.25; O -2.46 0.55 -2.07; In -0.97 -1.13 2.94; O 0.69 0.17 3.24; O -1.94 0.92 2.58; O 1.39 -3.02 -0.54; O 2.93 -0.04 -1.78; O 3.17 -0.77 1.26", "its_own_atoms'_wavenumbers_cm⁻¹": [224, 166, 123], "formation_energy_eV": {"r²SCAN": -1.59, "HSE06": -1.44, "DD-PBE0": -1.87, "HISS": -1.87, "HSE06, relaxed": -1.48}, "of_which_the_images'_correction_in_r²SCAN_eV": 0.08, "to_add_for_a_free_energy_eV": {"against": "1 bar of Cl₂", "100 °C": 0.33}}], "notes": ["At charge −1, this is the form into which it settled while its hops were searched, 0.06 eV under the first search's lowest in r²SCAN.", "At charge −1, the film doesn't go back once the defect is undone, but in r²SCAN stays 0.27 eV over where it began."], "note_on_the_runs": "A run of rough relaxations has up to four, with the time of all and the steps of the longest.", "run_times": ["rough r²SCAN relaxations of a search, in our DFT code, 14 runs (168 to 169 atoms): 92 to 1,891 s each on 4 vCPUs (AMD EPYC, Intel Xeon).", "relaxations with a learned potential, and not DFT (169 atoms): 7 s on one shared H100.", "r²SCAN relaxation and single point, in our DFT code, 3 runs (168 to 169 atoms): 205 to 424 s each on 8 vCPUs (AMD EPYC, Intel Xeon).", "single points in HSE06, DD-PBE0, HISS, with the search for lower states, in our DFT code, 2 runs (169 atoms): 54 to 56 s each on one H100.", "HSE06 relaxation and single point, in our DFT code, 2 runs (169 atoms): 26 to 37 s each on one H100.", "r²SCAN force constants by finite differences, in our DFT code, 3 runs (168 to 169 atoms): 262 to 358 s each on 8 vCPUs (AMD EPYC, Intel Xeon).", "the molecule Cl₂ in each method, with its modes, in our DFT code (2 atoms): 482 s on 8 vCPUs (Intel Xeon).", "rough r²SCAN relaxations of a search, in our DFT code (168 atoms): 49 s on 8 vCPUs (AMD EPYC).", "r²SCAN relaxation and single point, in our DFT code (168 atoms): 19 s on one H200.", "single points in HSE06, DD-PBE0, HISS, with the search for lower states, in our DFT code (168 atoms): 63 s on one H200.", "HSE06 relaxation and single point, in our DFT code (168 atoms): 26 s on one H200.", "single points in r²SCAN, HSE06, DD-PBE0, HISS, with the search for lower states, in our DFT code (168 atoms): 133 s on one H200.", "single points in HSE06, with the search for lower states, in our DFT code (168 atoms): 43 s on one H200."]}